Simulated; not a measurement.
{"formula": "MoMnNi6", "space_group": "P4/mmm", "property": "Bader charges", "method": {"name": "r²SCAN, with Bader's analysis of the density", "program": "our DFT code", "known_error": "In our tests on over 100 crystals, our DFT code's and VASP's mean charges of an element differed by 0.01 e in the median, and by about 0.3 e at most, in perchlorates, where our DFT code's match a calculation with all the electrons."}, "notes": ["A Bader charge is not an oxidation state: in a salt it's usually smaller, and in an alloy it also counts how the atoms share the space.", "Our own script averages the atoms' charges, and gives any maximum of the density on a bond between two like atoms of a non-metal or metalloid to those atoms.", "Electrons between the atoms, as in an electride, count as an atom's unless the density has a maximum there.", "The remaining notes are on the crystal's structure and ground state.", "r²SCAN can give a metal moments that are too large, or that the real one lacks, and can choose the wrong order."], "caution": "The crystal's structure or ground state is in some doubt; see the notes after the results.", "values": {"mean_charges_e": {"Mo": 0.78, "Mn": 0.71, "Ni": -0.25}, "mean_basin_volumes_Å3": {"Mo": 12.7, "Mn": 10.3, "Ni": 11.4}}, "structure": {"cell": {"a": 3.577, "c": 7.135}, "sites": [["Mo", "1a", 0, 0, 0], ["Mn", "1b", 0, 0, 0.5], ["Ni", "1c", 0.5, 0.5, 0], ["Ni", "1d", 0.5, 0.5, 0.5], ["Ni", "4i", 0, 0.5, 0.2468]], "relaxed_in": "r²SCAN", "starting_structure": "a calculated one from the Alexandria database"}, "ground_state": {"method": "r²SCAN", "program": "our DFT code", "energy_above_hull_meV_per_atom": 36, "magnetic_order": "antiferromagnetic", "kind_of_order_is_decided_in_this_method": false}, "notes_on_the_results": {"notes": ["The remaining notes are on the crystal's structure and ground state.", "The magnetic order is undecided, since the lowest states are too close to rank with confidence."]}, "run_times": {"this_property": ["Our DFT code, r²SCAN single point with Bader charges (16 atoms, 484 k-points, spin-polarised): 36 s on 16 vCPUs (AMD EPYC)."]}}